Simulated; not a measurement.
{"molecule": "n-C6H14", "what": "The cross section and rate for the ionisation of hexane by electrons, with its polarisability, in the gas", "formula": "C6H14", "smiles": "CCCCCC", "about": "Each species is calculated as one molecule in vacuum, in its lowest form found. Molecules are chosen to fill series, and some have never been made.", "series": ["The ions of alkanes, in the gas"], "method": {"structure": "The lowest form found of the neutral, a singlet, from starts that the learned potential OrbMol-v2 proposed. It was relaxed in ωB97X-D3(BJ), in PySCF.", "cross_section": "The binary-encounter-Bethe (BEB) model of Kim and Rudd (Phys. Rev. A 50, 3954), a formula with no fitted constant, on the binding and kinetic energies of Hartree–Fock orbitals from PySCF 2.15.1. Those are in def2-TZVP. The level with the largest share (99%) of the orbital that ωB97X-D3(BJ)'s ion lacks is moved to ωB97M-V's vertical ionisation energy, as is any that lies above that, and the others keep Hartree–Fock's energies, which are often too deep. The rates depend strongly on those levels, so they're rougher than the peak. It's the total over all the ions that a collision gives, but leaves out excitation followed by autoionisation. Orbitals of like energies are listed together.", "on_G₀W₀'s_levels": "The same sum, on ωB97X-D3(BJ)'s orbitals in that basis, with their binding energies from PySCF's G₀W₀ (density-fitted, by analytic continuation), and with no level moved. Each estimates a band of the photoelectron spectrum, without spin–orbit coupling, though beyond about 20 eV a real band often breaks up into satellites. Levels that DFT puts deeper than 40 eV only keep DFT's energies, and are marked so. A level's make-up is Löwdin's, in the free atoms' orbitals.", "dipole_and_polarisability": "ωB97M-V without its VV10 term, in PySCF, with all electrons in x2c-TZVPPall and diffuse functions. The polarisability is the electronic part alone, from the dipole in small static fields."}, "checks_against_measurements": ["On 13 measured peak cross sections of main-group molecules (etchants, CO2 and halides of Si, Ga, Ge and Sn), BEB on Hartree–Fock's levels is off by a mean of 1.54 Å² (20.6%), and it misses the limits that were set beforehand (20% in values, 50% in their differences, and 85% of those with the right sign). Its mean signed error is -9.8%, and its largest is 3.71 Å². Its differences between related molecules are 38% off, and 10 of the 11 that are clearly not zero have the right sign. On those 13, BEB on G₀W₀'s levels is off by 22.7%, and misses the limits too. On 7 more (alcohols, oxides of nitrogen and C2H2), which are too few to judge, the two are off by 12.5% and 20.6%, or 16.1% and 19.5% with a rough value for SiMe4.", "The rates, and the cross sections away from the peak, aren't checked.", "On 240 measured photoelectron bands up to 20 eV, of 50 small closed-shell molecules with no metal (matched in order), G₀W₀ is off by a mean of 0.24 eV (1.6%) and at most 1.0 eV, which passes the limit of 3% that was set beforehand. On 58 measured first bands of closed shells, many with heavy atoms, G₀W₀ is off by a mean of 0.15 eV (1.3%) and at most 0.5 eV, which passes the limit of 3% that was set beforehand. Radicals' aren't checked.", "On 16 measured polarisabilities (of hydrides, halides, three metallocenes and OsO4), ωB97M-V is off by a mean of 0.31 Å³ (3.6%), which passes the limit of 6% that was set beforehand, as do its trends. Its mean signed error is -2.2%, and its largest is 0.93 Å³. Its differences between related molecules are 11% off, and 23 of the 23 that are clearly not zero have the right sign."], "vertical_ionisation_energy_eV": {"ωB97M-V": 10.86, "PBE0-D3(BJ)": 10.48, "r²SCAN-D4": 10.19, "B2GP-PLYP-D3(BJ)": 10.73, "CCSD(T)": 10.99}, "Hartree–Fock_orbitals_[binding_eV,kinetic_eV,electrons]": [[12.0, 38.7, 2, "moved to the ionisation energy"], [12.5, 28.1, 4], [12.5, 32.0, 2], [13.0, 31.2, 2], [13.5, 28.3, 2], [14.3, 29.7, 2], [14.4, 32.8, 2], [15.0, 26.2, 2], [15.7, 27.5, 2], [16.1, 27.5, 2], [16.5, 23.8, 2], [17.6, 22.1, 2], [21.2, 30.2, 2], [21.6, 35.0, 2], [23.6, 36.3, 2], [26.1, 35.7, 2], [28.1, 35.0, 2], [29.5, 34.3, 2], [305.2, 435.9, 12]], "BEB_cross_section_Å²": {"12 eV": 0.11, "15 eV": 1.34, "20 eV": 4.92, "30 eV": 10.4, "50 eV": 15.1, "70 eV": 16.2, "100 eV": 15.8, "200 eV": 12.5, "500 eV": 7.29, "1000 eV": 4.41}, "its_peak": {"eV": 75, "Å²": 16.2}, "BEB_rate_coefficient_for_Maxwellian_electrons_m³_per_s": {"kT = 2 eV": {"value": 1.9e-16, "with_the_methods'_highest_and_lowest_ionisation_energies": [1.8e-16, 2.2e-16]}, "kT = 3 eV": {"value": 2.1e-15, "with_the_methods'_highest_and_lowest_ionisation_energies": [2e-15, 2.3e-15]}, "kT = 5 eV": {"value": 1.7e-14, "with_the_methods'_highest_and_lowest_ionisation_energies": [1.7e-14, 1.8e-14]}, "kT = 10 eV": {"value": 1e-13, "with_the_methods'_highest_and_lowest_ionisation_energies": [1e-13, 1e-13]}}, "on_G₀W₀'s_levels": {"G₀W₀_levels_[binding_eV,kinetic_eV,electrons,make-up]": [[11.2, 39.5, 2, "87% C 2p"], [11.8, 28.0, 2, "55% H 1s, 44% C 2p"], [11.8, 32.7, 2, "65% C 2p, 33% H 1s"], [12.0, 29.4, 2, "50% H 1s, 49% C 2p"], [12.4, 31.8, 2, "63% C 2p, 36% H 1s"], [12.9, 28.9, 2, "56% C 2p, 42% H 1s"], [13.5, 30.4, 2, "67% C 2p, 31% H 1s"], [13.5, 33.5, 2, "77% C 2p"], [14.2, 26.8, 2, "62% C 2p, 35% H 1s"], [14.7, 28.2, 2, "73% C 2p, 23% H 1s"], [15.1, 28.1, 2, "77% C 2p"], [15.5, 24.3, 2, "66% C 2p, 30% H 1s"], [16.4, 22.4, 2, "68% C 2p, 26% H 1s"], [19.3, 30.7, 2, "38% C 2p, 34% H 1s"], [19.5, 36.0, 2, "36% C 2s, 36% H 1s"], [21.1, 37.4, 2, "44% C 2s, 31% H 1s"], [23.0, 36.6, 2, "52% C 2s, 27% H 1s"], [24.6, 35.8, 2, "60% C 2s, 24% H 1s"], [25.5, 35.0, 2, "67% C 2s, 24% H 1s"], [279.2, 435.5, 12, "99% C 1s", "DFT's"]], "BEB_cross_section_Å²": {"12 eV": 0.104, "15 eV": 1.84, "20 eV": 5.96, "30 eV": 12.1, "50 eV": 16.9, "70 eV": 17.9, "100 eV": 17.3, "200 eV": 13.6, "500 eV": 7.88, "1000 eV": 4.75}, "its_peak": {"eV": 72, "Å²": 17.9}, "BEB_rate_coefficient_for_Maxwellian_electrons_m³_per_s": {"kT = 2 eV": 2.5e-16, "kT = 3 eV": 2.6e-15, "kT = 5 eV": 2e-14, "kT = 10 eV": 1.2e-13}, "agreement": "Its first level, at 11.21 eV, is 3% above ωB97M-V's vertical ionisation energy. Its peak is 10% above that on Hartree–Fock's levels, and its rate at kT = 3 eV is 26% above theirs."}, "in_ωB97M-V": {"dipole_moment_D": 0.0, "mean_polarisability_Å³": 11.8}, "atoms_in_ωB97X-D3(BJ)_Å": "C 0.000 0.000 0.000; C -1.343 0.305 0.661; C -2.542 -0.086 -0.203; C -3.891 0.216 0.450; C -5.090 -0.176 -0.414; C -6.433 0.130 0.247; H 0.845 0.291 0.643; H 0.104 0.540 -0.956; H 0.100 -1.077 -0.217; H -1.408 -0.221 1.630; H -1.404 1.383 0.898; H -2.484 -1.164 -0.441; H -2.480 0.441 -1.173; H -3.953 -0.311 1.420; H -3.949 1.294 0.688; H -5.029 -1.253 -0.651; H -5.025 0.351 -1.383; H -6.537 -0.411 1.203; H -6.533 1.206 0.465; H -7.278 -0.162 -0.396", "run_times": ["ωB97X-D3(BJ) relaxations of a neutral species, with its vibrations, and its single points in four functionals and with spin–orbit coupling, and its ions at that structure, its Hartree–Fock orbitals and its dipole in small fields, in PySCF (20 atoms): 355 s on 8 vCPUs (AMD EPYC).", "ωB97X-D3(BJ) single points of a neutral and its cation, with the neutral's Hartree–Fock orbitals and G0W0 levels, in PySCF (20 atoms): 49 s on 4 vCPUs (AMD EPYC)."]}